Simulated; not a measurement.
{"formula": "Cs2RbAcBr6", "space_group": "P2_1/c", "property": "Bader charges", "method": {"name": "r²SCAN+rVV10, with Bader's analysis of the density", "program": "our DFT code", "known_error": "In our tests on over 100 crystals, our DFT code's and VASP's mean charges of an element differed by 0.01 e in the median, and by about 0.3 e at most, in perchlorates, where our DFT code's match a calculation with all the electrons."}, "notes": ["A Bader charge is not an oxidation state: in a salt it's usually smaller, and in an alloy it also counts how the atoms share the space.", "Our own script averages the atoms' charges, and gives any maximum of the density on a bond between two like atoms of a non-metal or metalloid to those atoms.", "The values leave out spin–orbit coupling.", "The remaining notes are on the crystal's structure and ground state.", "The gap of a halide in r²SCAN+rVV10 is typically 25 to 35% too narrow, by our tests."], "structure": {"cell": {"a": 8.109, "b": 9.01, "c": 14.179, "beta": 122.64}, "sites": [["Cs", "4e", 0.2124, 0.0849, 0.7489], ["Rb", "2a", 0, 0, 0], ["Ac", "2d", 0.5, 0, 0.5], ["Br", "4e", 0.1426, 0.1748, 0.4508], ["Br", "4e", 0.2713, 0.7116, 0.4387], ["Br", "4e", 0.3779, 0.0419, 0.2597]], "relaxed_in": "r²SCAN+rVV10", "starting_structure": "a calculated one from the Alexandria database"}, "values": {"mean_charges_e": {"Cs": 0.86, "Rb": 0.84, "Ac": 2.16, "Br": -0.79}, "mean_basin_volumes_Å3": {"Cs": 41.1, "Rb": 28.6, "Ac": 25.3, "Br": 47.0}}, "ground_state": {"method": "r²SCAN+rVV10", "program": "our DFT code", "energy_above_hull_meV_per_atom": 54, "magnetic_order": "none"}, "notes_on_the_results": {"notes": ["The basins leave out 4% of the cell, where the density is under 0.001 electrons per bohr³."]}, "run_times": {"this_property": ["Our DFT code, r²SCAN+rVV10 single point with Bader charges (20 atoms, 54 k-points): 62 s on 16 vCPUs (Intel Xeon)."]}}